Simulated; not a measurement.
{"step": "MoNF5* + H* → MoNF4* + HF*", "face": "β-Mo₂N(001)", "about": "Part of a network of reactions for the thermal atomic layer deposition of Mo2N on itself. The slab was cut from the crystal at rev-vdW-DF2's lattice (a = 4.244, c = 7.987 Å), and is 10.3 Å thick, with its lowest 67% of atoms held and Mo and N outermost. In rev-vdW-DF2 it had the lowest surface energy of 12 endings with the film's own formula, of 8 low-index faces that aren't polar, each in its smallest cell. In rev-vdW-DF2's tests of this slab with Cl, CO and an adatom, a finer k-mesh than the energies' moved an energy of adsorption by up to 0.03 eV (1.3%), a wider cell (where the site was the same) by 0.01 eV (0.4%), and more held layers by 0.01 eV (0.6%), where the percentages are of those energies' mean size. In rev-vdW-DF2 3.5% of the bulk crystal's phonon modes are imaginary, down to 125i cm⁻¹, so it may distort, though this slab didn't. By that functional's static energies this ending would take up more N wherever the film is stable, so a lone fragment here binds to a face that would probably be partly covered. Vibrations are taken on a rigid slab, so by the reduced mass the stretch of a bond to one of its N, other than H's, can be a quarter or more too low. The film is taken to be this form of the crystal, though it may grow in another, or be amorphous.", "method": "Plane-wave PAW DFT in our DFT code. rev-vdW-DF2 made the structures and vibrations, from starts that learned potentials proposed, and r²SCAN+rVV10, optB88-vdW and RPBE are single points on those structures. optB88-vdW is close kin to rev-vdW-DF2, so their agreement shows little, and RPBE has no dispersion, so it binds large fragments too weakly. A star marks what is adsorbed. Each fragment is alone in its cell on a clean face, where a film that grows is crowded and rough. Energies are electronic, with no zero-point energy unless they say so. The slab is Mo72N36, with its lowest 72 atoms held, in a cell of 1.08 nm² by 27.5 Å, with a dipole correction. Its k-mesh is 2×2 shifted for structures and 3×3 shifted for energies, which are extrapolated from a Gaussian smearing of 0.2 eV. Each energy had a search for lower electronic states. rev-vdW-DF2's also tested for a magnet, and the other methods have spin only where it found one. Wavenumbers are with the slab held still, so by the reduced mass the stretch of a bond to one of its atoms is too low, by up to about half where that atom is much the lighter. Reactants and products are each at their lowest found, and apart, from runs that aren't among those timed here. Atoms count as bonded within 1.22 times the sum of their covalent radii plus 0.1 Å, and hollows of different stacking aren't told apart.", "search": "The learned potential PET-MAD began 36 scans and 80 guesses with the bonds half made, and refined the lowest, which it also tried at 24 other places. Another learned potential climbed from 32 copies of the lowest tops. DFT tried 2 of the lowest paths, and a lower one may exist. Moves between sites and conformers are taken to be faster than the step. One calculator jumped between all these structures, which is the likely cause of any warning on its trajectory's energy.", "known_errors": ["Against 15 barriers of small molecules on Ru, Rh, Ir and NiAl, derived from measurements (three are those of functionals that match molecular beams, one of them RPBE), the mean absolute error was 0.41 eV (46% of the mean size) in rev-vdW-DF2, 0.50 (55%) in r²SCAN+rVV10, 0.35 (39%) in optB88-vdW and 0.16 (18%) in RPBE. On average rev-vdW-DF2 put the 7 from the gas 0.56 eV (77%) too low, the 5 splittings on the surface 0.29 eV (31%) too low and the 3 recombinations 0.28 eV (22%) too high. In rev-vdW-DF2, 29 differences between them of over 0.2 eV (0.87 on average) were 58% off, and 86% had the right sign. So rev-vdW-DF2 missed our pass mark (0.2 eV and 25%, with differences under 50% off and 85% right in sign). RPBE met it. Trends between faces are barely tested. No measured case had a halogen, a precursor or a large ligand, or was on Mo or a silicide.", "In all 26 whole reactions that were checked against tabulated enthalpies (of metal halides, carbonyls and RuO₄), all four methods put the way from the gaseous precursor to the film too far uphill, by a mean 1.6 to 1.9 eV a molecule (47% to 57% of the mean size). Their spread doesn't show this error, and how it's shared among the steps is unknown.", "A random 162 steps were searched again on PET-MAD alone, about three times as hard and from another seed. In rev-vdW-DF2 its top was over 0.1 eV lower (about 14% of a typical barrier) in 24, and that much higher in 11. Only 10 of the lower ones were converged saddles that lead to the products, and those were at most 0.5 eV lower.", "As a test of the program alone, VASP made r²SCAN+rVV10 single points on the same structures for 1099 steps of smaller fragments without spin. Its barriers differed from our DFT code's by a mean 0.004 eV (0.6% of their mean size), and by at most 0.03."], "outcome": "On the lowest proposed path DFT couldn't converge this step's saddle, so the barrier is only an estimate, which may be too high or too low. The top is no stationary point: DFT relaxed it with its reacting coordinates held where PET-MAD's path was highest, and with springs on any other bond within the adsorbate that was about to part. ", "reaction_energy_eV": {"rev-vdW-DF2": 0.01, "r²SCAN+rVV10": 0.24, "optB88-vdW": 0.05, "RPBE": -0.47, "range": "0.71 eV, 369% of their mean size (0.23 eV without RPBE)", "signs": "differ, but only by RPBE's"}, "in_rev-vdW-DF2": {"apart": {"MoNF5*": "Mo to 4 Mo; F to 1 Mo (×4); N to 5 Mo", "H*": "H to 4 Mo", "MoNF4*": "Mo to 4 Mo; F to 1 Mo (×3); N to 1 Mo", "HF*": "F to 1 Mo"}, "at_the_top": {"bonds_to_the_slab_Å": {"Mo1–Mo(s)": [2.62, 2.88, 3.21, 3.24], "F2–Mo(s)": [2.12], "F3–Mo(s)": [2.3], "F5–Mo(s)": [2.12], "F6–Mo(s)": [2.12], "N7–Mo(s)": [2.01, 2.07, 2.1, 2.15, 2.63]}, "own_bonds_Å": {"Mo1–F2": 2.05, "Mo1–F4": 1.88, "Mo1–F5": 2.1, "Mo1–F6": 2.11, "Mo1–N7": 2.07, "F3–H8": 1.05}, "bader_charge_e": -2.39, "bader_charges_e": {"Mo1": 1.77, "F2": -0.67, "F3": -0.71, "F4": -0.61, "F5": -0.68, "F6": -0.68, "N7": -1.32, "H8": 0.51}, "work_function_eV": {"clean": 4.15, "with_it": 5.07}, "d_band_centre_of_the_bonded_atoms_when_clean_eV": -0.33, "moment_of_the_cell_μB": 0.71, "largest_move_of_a_slab_atom_Å": 0.44, "structure_Å": "Mo1 0.00 0.00 1.80; F2 1.56 -1.32 1.90; F3 -1.99 -3.68 1.87; F4 -0.84 -0.84 3.25; F5 1.43 1.53 1.82; F6 -1.36 1.61 1.95; N7 -0.16 0.69 -0.14; H8 -2.28 -2.76 1.46; Mo(s) 1.68 1.79 -0.27; Mo(s) -1.22 -1.12 -0.22; Mo(s) 1.68 -1.20 -0.21; Mo(s) -1.59 2.09 -0.10; Mo(s) -1.36 -4.27 -0.26; Mo(s) 0.28 0.25 -2.12"}}, "notes": ["Another path has a saddle in rev-vdW-DF2, at +0.91 eV from this top."], "doubts": ["Some of these results are doubtful; see the notes after them."], "notes_on_the_results": {"doubts": ["MoNF5* has a moment in r²SCAN+rVV10 that differs from rev-vdW-DF2's by over 2 μB, so that energy may include the slab's own magnetism.", "The top has a moment in r²SCAN+rVV10 that differs from rev-vdW-DF2's by over 2 μB, so that energy may include the slab's own magnetism.", "The top had the program's warning on its electronic state: unconfirmed state."]}, "run_times": ["a search for a fragment's poses with the learned potential PET-MAD (115 atoms): 784 s on 16 vCPUs (AMD EPYC).", "a search for a step's saddles with the learned potential PET-MAD (116 atoms): 6,159 s on 16 vCPUs (Intel Xeon).", "rev-vdW-DF2 search for a saddle and its ends in our DFT code, with the learned potential PET-MAD choosing the steps (116 atoms): 14,990 s on 16 vCPUs (AMD EPYC).", "rev-vdW-DF2 relaxation of a slab in our DFT code (108 atoms): 56 s on 16 vCPUs (AMD EPYC).", "rev-vdW-DF2 single point on a slab in our DFT code, with a search for lower electronic states, 2 runs (108 atoms): 31 to 1,487 s each on 16 vCPUs (AMD EPYC, Intel Xeon).", "r²SCAN+rVV10 single point on a slab in our DFT code, with a search for lower electronic states (108 atoms): 227 s on 16 vCPUs (AMD EPYC).", "optB88-vdW single point on a slab in our DFT code, with a search for lower electronic states (108 atoms): 95 s on 16 vCPUs (Intel Xeon).", "RPBE single point on a slab in our DFT code, with a search for lower electronic states (108 atoms): 122 s on 16 vCPUs (Intel Xeon).", "searches for saddles and their ends with a learned potential, and not DFT (116 atoms): 39 s on one shared H100.", "rev-vdW-DF2 single point on a slab in our DFT code, with a search for lower electronic states (116 atoms): 563 s on 32 vCPUs (Intel Xeon).", "r²SCAN+rVV10 single point on a slab in our DFT code, with a search for lower electronic states (116 atoms): 2,620 s on 32 vCPUs (Intel Xeon).", "optB88-vdW single point on a slab in our DFT code, with a search for lower electronic states (116 atoms): 408 s on 32 vCPUs (Intel Xeon).", "RPBE single point on a slab in our DFT code, with a search for lower electronic states (116 atoms): 744 s on 32 vCPUs (Intel Xeon).", "rev-vdW-DF2 force constants of an adsorbate by finite differences in our DFT code, 2 runs (116 atoms): 1,664 to 1,899 s each on 16 vCPUs (Intel Xeon)."]}